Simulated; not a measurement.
{"formula": "Sr4CoRuO8", "space_group": "Cmmm", "property": "electric field gradients and quadrupole couplings", "method": {"name": "r²SCAN+U (U = 2.3 eV on Co)", "program": "dft", "known_error": "In our tests on 74 crystals, none a known magnet or with a U, 83 quadrupole couplings lay typically 10% from the measured ones, but small ones can be far off, and in four salts with nearly degenerate d orbitals Fe's Mössbauer splittings were mostly 1.6 to 3 times too large."}, "notes": ["The gradients are for atoms at rest. Vzz is the tensor's principal value of largest size. A coupling is the size of eQVzz/h, for the isotope's tabulated quadrupole moment Q (Stone, IAEA, INDC(NDS)-0833, 2021). A site's number counts its element's sites in the structure's order.", "The gradients are those of the magnetic state, whose order, uneven filling of the orbitals or slight distortion can give a site a gradient or an asymmetry that the structure's symmetry forbids. Where it makes a site's atoms differ, the largest is given. An NQR line leaves out the hyperfine field of that order, which would split it.", "The remaining notes are on the crystal's structure and ground state.", "r²SCAN+U can choose the wrong magnetic order, or give one to a crystal that really has none."], "caution": "The crystal's structure or ground state is in some doubt; see the notes after the results.", "structure": {"cell": {"a": 5.569, "b": 12.38, "c": 5.567}, "sites": [["Sr", "4i", 0, 0.357, 0], ["Sr", "4j", 0, 0.1415, 0.5], ["Co", "2a", 0, 0, 0], ["Ru", "2c", 0.5, 0, 0.5], ["O", "4i", 0, 0.1567, 0], ["O", "4j", 0, 0.3391, 0.5], ["O", "8o", 0.2553, 0, 0.2553]], "relaxed_in": "r²SCAN+U (U = 2.3 eV on Co)", "starting_structure": "a guess, made by putting other elements into another crystal's structure, and relaxing or resizing it with learned potentials"}, "values": {"sites": {"Sr1": {"Vzz_1e21_V_per_m2": -4.12, "asymmetry": 0.31, "isotope": "87Sr", "quadrupole_coupling_size_MHz": 30.4, "highest_NQR_line_MHz": 5.03}, "Sr2": {"Vzz_1e21_V_per_m2": -3.86, "asymmetry": 0.35, "isotope": "87Sr", "quadrupole_coupling_size_MHz": 28.4, "highest_NQR_line_MHz": 4.69}, "Co": {"Vzz_1e21_V_per_m2": 11.0, "asymmetry": 0.0, "Vzz_axis": "along b (towards a neighbouring O)", "isotope": "59Co", "quadrupole_coupling_size_MHz": 112, "highest_NQR_line_MHz": 24.0}, "Ru": {"Vzz_1e21_V_per_m2": 2.67, "asymmetry": 0.02, "isotope": "101Ru", "quadrupole_coupling_size_MHz": 29.7, "highest_NQR_line_MHz": 8.92}, "O1": {"Vzz_1e21_V_per_m2": 2.2, "asymmetry": 0.01, "isotope": "17O", "quadrupole_coupling_size_MHz": 1.36, "highest_NQR_line_MHz": 0.409}, "O2": {"Vzz_1e21_V_per_m2": 5.66, "asymmetry": 0.0, "isotope": "17O", "quadrupole_coupling_size_MHz": 3.51, "highest_NQR_line_MHz": 1.05}, "O3": {"Vzz_1e21_V_per_m2": 8.03, "asymmetry": 0.07, "isotope": "17O", "quadrupole_coupling_size_MHz": 4.97, "highest_NQR_line_MHz": 1.49}}}, "ground_state": {"method": "r²SCAN+U", "program": "dft", "energy_above_hull_meV_per_atom": 0, "magnetic_order": "antiferromagnetic", "kind_of_order_is_decided_in_this_method": false}, "notes_on_the_results": {"notes": ["By Löwdin's projections, Co's d orbitals hold 6.89 electrons, and dxy + dx²−y² − (dxz + dyz)/2 − dz² is +0.59, with z along the axis of Vzz. These counts move charge from anions to cations, so they compare only between sites with like neighbours, and to about 0.03 electron. A positive imbalance makes Vzz more positive, but uneven p orbitals, which aren't counted, often outweigh it.", "The remaining notes are on the crystal's structure and ground state.", "The electrons with a U may settle in several states, and this is the lowest that a search found in this cell.", "The crystal has moments on Ru, which has no U, and in our tests on such compounds the gap in r²SCAN+U was typically a third of HSE06's.", "The ground state leaves out spin–orbit coupling, which is strong on Ru, and can change or remove the moments, and with them the order and any gap."]}, "run_times": {"this_property": ["r²SCAN+U single point with electric field gradients (28 atoms, 100 k-points, spin-polarised): 44 s on 16 vCPUs (AMD EPYC).", "r²SCAN+U single point (28 atoms, 100 k-points, spin-polarised): 52 s on 16 vCPUs (AMD EPYC).", "Together these used 26 vCPU-minutes."]}}